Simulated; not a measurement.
{"formula": "MgAg", "space_group": "Pm-3m", "property": "the elastic constants, and the bulk, shear and Young's moduli", "method": {"name": "small strains, starting from the crystal as relaxed in AM05", "program": "VASP 6.6.1", "run_in": "AM05", "as_run": ["VASP strained the relaxed crystal, in AM05."], "in_general": "The cell is strained slightly along each independent direction, its atoms are relaxed, and the elastic constants are read from the stresses, in the ground state's own method and magnetic order. The moduli are Hill's means for a dense polycrystal at 0 K. They say how a perfect crystal gives at first, and nothing of when it yields or breaks. Our DFT code, VASP or ABINIT gives the forces and stresses, and our own scripts fit the constants to them. Outside our DFT code they also relax the atoms, and they correct VASP's stress for its cutoff."}, "notes": ["VASP strained the relaxed crystal, in AM05."], "caution": "Some of these results are doubtful; see the notes after them.", "structure": {"cell": {"a": 3.289}, "sites": [["Mg", "1a", 0, 0, 0], ["Ag", "1b", 0.5, 0.5, 0.5]], "relaxed_in": "AM05", "starting_structure": "a measured one from the Crystallography Open Database"}, "values": {"bulk_modulus_in_GPa": 71, "shear_modulus_in_GPa": 31, "Young's_modulus_in_GPa": 81}, "notes_on_the_results": {"notes": ["Elastic constants in GPa (atoms relaxed under strains of about 2%): C₁₁ = 88.1, C₁₂ = 62.3, C₄₄ = 55.3.", "A polycrystal, by Hill's mean: bulk modulus 70.9 GPa, shear modulus 31.1 GPa, Young's modulus 81.4 GPa, Poisson's ratio 0.31. The crystal is so anisotropic that the mean is only a rough guide, since Reuss's and Voigt's bounds put the shear modulus between 23.9 and 38.3 GPa."]}, "run_times": {"this_calculation": ["The learned potential PET-OMat, finite-difference Hessian to precondition DFT's relaxation, 2 runs (2 atoms): 1 s each on 4 vCPUs (Intel Xeon).", "VASP, AM05 relaxation in a fixed cell for the elastic constants, 2 runs (2 atoms, 25×25×25 k-mesh, 1 step): 2.9 to 4.4 min each on 16 vCPUs (AMD EPYC).", "Together these used 1.9 vCPU-hours."]}}